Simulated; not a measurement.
{"formula": "LiSnI4", "space_group": "C2/m", "property": "one free layer's structure and bands, and the energy to peel it off the crystal", "method": {"name": "r²SCAN+rVV10", "program": "dft", "known_error": "In our tests its exfoliation energies lay within the wide scatter of measurements for three crystals and 35% under the one measurement for a fourth, and of gapless layers only graphene has been compared, whose work function it put 0.3 eV too low."}, "notes": ["The layer's values leave out spin–orbit coupling.", "The shortest contact between the crystal's layers is I–I.", "The layer was relaxed with about 14 Å of vacuum between its images, keeping its symmetry, and wasn't tested for distortions or unstable vibrations. Its cell is converged to about 0.3% by its stress, with any steps made between relaxations in fixed cells.", "The space group and the ground state are the bulk crystal's, as are the sizes of the errors in the later notes, though their warnings about the method hold for the layer too."], "caution": "Some of these results are doubtful; see the notes after them.", "structure": {"free_layer": {"layer_group_in_its_standard_setting": "p2/m11", "cell": {"a": 4.224, "b": 7.275, "gamma": 90.0}, "columns": ["element", "x", "y", "height_Å"], "atoms": [["Li", 0.0, 0.0, 0.0], ["Sn", 0.5, 0.5, 0.0], ["I", 0.0, 0.3232, -1.784], ["I", 0.5, 0.8347, -1.681], ["I", 0.5, 0.1653, 1.681], ["I", 0.0, 0.6768, 1.784]], "relaxed_in": "r²SCAN+rVV10"}, "bulk_crystal": {"cell": {"a": 15.563, "b": 4.191, "c": 7.321, "beta": 117.55}, "sites": [["Li", "2a", 0, 0, 0], ["Sn", "2d", 0, 0.5, 0.5], ["I", "4i", 0.1316, 0, 0.8022], ["I", "4i", 0.3792, 0, 0.7148]], "relaxed_in": "r²SCAN+rVV10", "starting_structure": "a calculated one from the Alexandria database"}}, "values": {"exfoliation_energy_meV_per_Å2": 12.5, "exfoliation_energy_meV_per_atom": 64, "exfoliation_energy_from_a_better_stacking_meV_per_Å2": 13.8, "layer_band_gap_eV": 0.0, "layer_states_at_fermi_level_per_eV_per_atom": 0.61, "layer_work_function_eV": 5.7, "layer_magnetic_order": "none", "layer_thickness_between_outermost_nuclei_Å": 3.57, "layer_strain_when_freed_percent": {"least": -0.6, "greatest": 0.8}, "layer_spacing_in_the_crystal_Å": 6.9, "shortest_contact_between_layers_Å": 4.06}, "ground_state": {"method": "r²SCAN+rVV10", "program": "dft", "energy_above_hull_meV_per_atom": 35, "magnetic_order": "none"}, "notes_on_the_results": {"notes": ["By an estimate from runs of rigid layers, the crystal would gain 1.2 meV/Å² by sliding its layers to another stacking.", "The remaining notes are on the crystal's structure and ground state.", "In our runs, under 1% of the halogen-rich crystals that began from a measured structure were metals without moments. So the real crystal may distort, split its valences or take moments, and have a gap, though HSE06 seldom opened one in such a metal's own structure."]}, "run_times": {"this_property": ["r²SCAN+rVV10 single point, 8 runs (6 atoms, 1,040 k-points): 25 to 35 s each on 16 vCPUs (Intel Xeon), summing to 4.1 min.", "r²SCAN+rVV10 single point, 2 runs (6 atoms, 104 k-points, cell with vacuum): 28 to 29 s each on 4 vCPUs (Intel Xeon).", "r²SCAN+rVV10 relaxation in a fixed cell, 4 runs (6 atoms, 104 k-points, cell with vacuum, 4 steps): 8 to 14 s each on 16 vCPUs, summing to 42 s.", "r²SCAN+rVV10 single point with band energies (6 atoms, 104 k-points, bands at 148 k-points, cell with vacuum): 17 s on 16 vCPUs (Intel Xeon).", "Together these used 85 vCPU-minutes."]}}